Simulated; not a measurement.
{"formula": "NaSr6", "space_group": "R-3", "property": "orbital make-up of the electronic states", "method": {"name": "r²SCAN, with Löwdin's projections of the states", "program": "our DFT code", "known_error": "In our tests on 61 crystals, our DFT code and VASP agreed within 0.05 eV on a centre and 1 point on a share nine times in ten, but another choice of orbitals often changes a share by 10 to 60% of itself, and typically moves a centre by 0.1 eV, or by 0.3 for an early metal's d and 0.7 for a metal's p."}, "notes": ["Our DFT code projects the states on free atoms' orbitals, made orthogonal by Löwdin's method, and our own script averages over energy, so counts and shares are approximate."], "caution": "The crystal's structure or ground state is in some doubt; see the notes after the results.", "structure": {"cell": {"a": 17.776, "c": 4.188}, "sites": [["Na", "3a", 0, 0, 0], ["Sr", "18f", 0.0435, 0.2337, 0.714]], "relaxed_in": "r²SCAN", "starting_structure": "a calculated one from the Alexandria database"}, "values": {"shares_at_the_fermi_level_percent": null}, "ground_state": {"method": "r²SCAN", "program": "our DFT code", "energy_above_hull_meV_per_atom": 18, "magnetic_order": "ferromagnetic", "kind_of_order_is_decided_in_this_method": false}, "notes_on_the_results": {"notes": ["This analysis names no shell of its elements.", "A run for this analysis departs from the ground state's: a moment differs by 0.51 μB. So one of the two isn't converged, or they are in different states. For that reason its figures, which follow, don't count as the crystal's values. States at the Fermi level, per eV and per atom of each element: Sr 4d 0.602. So the states there are 80% Sr 4d and 20% in other orbitals. The d shell of Sr is wide enough to take in part of its neighbours' states, so its share can be too high. All the states, of both spins, per eV and atom: 0.643 at the Fermi level. Below it they average 0.876 over 0.3 eV and 0.784 over 1.5 eV, and above it 1.567 and 1.577. Within 1.5 eV of the Fermi level, and averaged over about 0.1 eV, that density is highest (1.96) at +0.25 eV. It is lowest (0.54) at the lower end of that range.", "The remaining notes are on the crystal's structure and ground state.", "The magnetic order is undecided, since a rougher run with opposed spins, which are slight within the atomic spheres, ended near or below parallel spins and wasn't followed up. DFT often gives a metal weak moments that the real one lacks, so this one's may not be real."]}, "run_times": {"this_property": ["Our DFT code, r²SCAN single point with density of states, 4 runs (7 atoms, 16×16×16 k-mesh for the density of states, spin-polarised): from 10 min (9×9×9 k-mesh) to 24 min (13×13×13 k-mesh) on 16 vCPUs (Intel Xeon), summing to 62 min."]}}